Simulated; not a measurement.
{"formula": "CaCu2Au4", "space_group": "I4/mmm", "property": "relaxed structure and formation energy", "method": {"name": "r²SCAN", "program": "dft", "known_error": "On alloys and other crystals with few anions or none in our tests, it missed measured formation enthalpies by 0.05 eV per atom and volumes by 1.5% on average. Its competing phases and elements may have used any of our builds. Put on one zero, their energies agreed within 0.13 meV per atom in nine of ten, but about one magnetic run in fifty ended in another state."}, "notes": ["A learned potential took the relaxation's first steps, and DFT finished it. No distortion of lower symmetry was looked for, except any that an order of spins or orbitals brings, so the crystal may be unstable against one.", "The values with spin–orbit coupling rest on a further run, with no atom moved. All the others leave it out.", "The hull is built from a list of measured and predicted phases of these elements, in the same method. Most of those were relaxed by a learned potential and then loosely by DFT, which in a few left the potential's cell as it was.", "In our tests the cohesive energies of 22 transition metals missed by 0.4 eV per atom on average, and a compound carries its elements' errors in proportion.", "The states at the Fermi level are averaged over about 0.1 eV.", "The formation energy is relative to fcc Ca, fcc Cu and fcc Au.", "Our list of phases has no other structure of this formula, so none was compared."], "values": {"formation_energy_eV_per_atom": -0.346, "energy_above_hull_meV_per_atom": 33, "cohesive_energy_eV_per_atom": 3.71, "band_gap_eV": 0.0, "states_at_fermi_level_per_eV_per_atom": 0.35, "unenhanced_sommerfeld_coefficient_mJ_per_K2_per_mol_of_atoms": 0.84, "density_g_per_cm3": 12.86, "volume_Å3_per_atom": 17.62, "magnetic_order": "none", "formation_energy_with_spin_orbit_eV_per_atom": -0.351, "band_gap_with_spin_orbit_eV": 0.0, "states_at_fermi_level_with_spin_orbit_per_eV_per_atom": 0.37, "dimensions_of_bonding": 3, "is_polar": false, "nearest_neighbours_Å": {"Cu–Cu": 2.6, "Au–Au": 2.76, "Ca–Au": 2.91}, "neighbours": {"Ca": "12 Au (4 at 2.91 and 8 at 3.26 Å)", "Cu": "2 Cu at 2.60 Å and 8 Au at 2.80 Å", "Au": "4 Au (2 at 2.76 and 2 at 2.78 Å), 4 Cu at 2.80 Å and 3 Ca (1 at 2.91 and 2 at 3.26 Å)"}, "shortest_distances_of_other_pairs_Å": {"Ca–Cu": 3.68}, "lowest_mixture_of_other_formulas": [{"formula": "Ca2Au7", "space_group": "Cmcm", "share_of_atoms": 0.643, "formation_energy_eV_per_atom": -0.571, "structure_is_by_analogy": true}, {"formula": "Cu3Au", "space_group": "Pm-3m", "share_of_atoms": 0.286, "formation_energy_eV_per_atom": -0.041, "structure_is_from": "the Materials Project"}, {"formula": "Cu", "share_of_atoms": 0.071}], "energy_above_that_mixture_meV_per_atom": 33}, "structure": {"cell": {"a": 6.89, "c": 5.198}, "sites": [["Ca", "2a", 0, 0, 0], ["Cu", "4d", 0, 0.5, 0.25], ["Au", "8h", 0.2984, 0.2984, 0]], "relaxed_in": "r²SCAN", "before_relaxation": {"source": "a calculated one from the Alexandria database", "space_group": "I4/mmm", "cell": {"a": 6.995, "c": 5.237}, "sites": [["Ca", "2a", 0, 0, 0], ["Cu", "4d", 0, 0.5, 0.25], ["Au", "8h", 0.2991, 0.2991, 0]]}}, "notes_on_the_results": {"notes": ["No lower state came from starting with parallel spins."]}, "run_times": {"relaxation_and_ground_state": ["The learned potential PET-MAD, first guess at the structure, which DFT may not use (7 atoms): 10 s on 4 vCPUs (AMD EPYC).", "r²SCAN single point, 5 runs (7 atoms): from 8 s (256 k-points, light settings) to 15 s (720 k-points) on 4 vCPUs (AMD EPYC), summing to 59 s.", "r²SCAN relaxation (7 atoms, 7×7×7 k-mesh, 5 steps): 10 s on 4 vCPUs (AMD EPYC).", "r²SCAN single point with band energies (7 atoms, 360 k-points, bands at 216 k-points): 27 s on 4 vCPUs (AMD EPYC).", "r²SCAN single point with density of states (7 atoms, 6×6×6 k-mesh, 12×12×12 k-mesh for the density of states): 22 s on 4 vCPUs (AMD EPYC).", "r²SCAN+SOC single point with density of states (7 atoms, 6×6×6 k-mesh, 12×12×12 k-mesh for the density of states): 18 s on 16 vCPUs (AMD EPYC).", "Together these used 13 vCPU-minutes."]}}